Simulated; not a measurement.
{"formula": "GaAl3P4", "space_group": "P-43m", "property": "a dopant's or impurity's charge states, levels and formation energy", "of": {"defect": "Sc on Al's site"}, "series": ["Guests on Al's site in GaAl3P4 (P-43m)", "Sc on Al's site in different crystals"], "results": {"r²SCAN": {"method": {"name": "r²SCAN supercell at one k-point, searched from several starting structures in PBEsol, corrected for its size, and set against HSE06's band edges, with the energies of the states that are stable or nearly so from a larger supercell of 96 atoms", "program": "VASP 6.6.1 for the supercells and the alignment of the band edges, and our DFT code for the host's permittivities, gap in HSE06 and competing phases, with our own scripts for the search, the relaxations and the size correction", "known_error": "As it's run here, against 16 measured levels of s and p elements on a site (12 in Si or Ge), this method was 0.09 eV off on average, or 7% of the gap (34% at worst), where guessing mid-gap is 31% off. That passed our mark. It gave no value for 2 more. The tests of the method as it's run here weren't blind: the calculation, and our rules for which values count, were refined after results on those cases had been seen, though nothing was fitted to them. Formation energies were checked only for 8 interstitial 3d metals in Si, and were 0.43 eV (16%) from measured ones on average, and mostly too low.", "formation_energies": "They are VASP's, all lowered by 0.03 eV, which is our DFT code's difference from it on single points at a charge of 0, each with its own elements. That is because VASP's PAW files here are lighter."}, "values": {"host_band_gap_in_HSE06_eV": 2.31, "stable_charges": [0], "transition_levels": [], "formation_energy_with_fermi_level_at_valence_band_top_eV": {"0": 1.69, "-1": 4.31}, "formation_energy_with_fermi_level_in_mid_gap_eV": 1.69, "growth_for_these_energies": {"favours_the_defect": "most", "chemical_potentials_from_elements_at_0_K_eV": {"Sc": -3.39, "Al": -1.49}, "in_equilibrium_with": ["solid AlP from the Materials Project", "solid ScP from the Materials Project"]}}, "bader_charges": {"method": "Bader's partition of r²SCAN's density in our DFT code, on VASP's structures and spins, in units of e. They are usually much smaller than formal charges.", "by_the_cell's_charge": {"0": {"guest": 1.72, "atom_that_it_replaces": 2.21, "nearest_neighbours": [{"element": "P", "count": 4, "mean_charge": -1.78, "in_the_perfect_crystal": -1.89}]}}}, "second_code": {"method": "Our DFT code repeated the stable states in r²SCAN as single points on VASP's structures and spins, with its own PAW files and its own energies of the elements. It then searched each for a lower electronic state, with the spin free and the atoms held. The structures, the band edges, any change in a larger supercell and any hydrogen-like estimate are taken from the first calculation, so those aren't checked.", "formation_energy_from_the_elements_in_mid_gap": {"VASP_eV": -0.18, "dft_eV": -0.21, "difference_as_percent": -14.9}, "search_by_charge": {"0": "It found no state more than 0.05 eV lower."}}}, "HSE06": {"method": {"name": "HSE06 supercell at one k-point, with the atoms relaxed from where r²SCAN left them after a search in PBEsol, and corrected for its size, with r²SCAN's changes of energy in a larger supercell of 96 atoms", "program": "Our DFT code, after the semilocal runs in VASP 6.6.1, with our own scripts for the search, the relaxations and the size correction", "known_error": "As it's run here, against 18 measured levels of s and p elements on a site (13 in Si or Ge), this method was 0.08 eV off on average, or 9% of the gap (36% at worst), and mostly too high, where guessing mid-gap is 32% off. That passed our mark. The tests of the method as it's run here weren't blind: the calculation, and our rules for which values count, were refined after results on those cases had been seen, though nothing was fitted to them."}, "values": {"host_band_gap_eV": 2.31, "stable_charges": [0], "transition_levels": []}}, "DD-RSH-CAM": {"method": {"name": "DD-RSH-CAM supercell at one k-point, with the atoms relaxed from where r²SCAN left them after a search in PBEsol, and corrected for its size, with r²SCAN's changes of energy in a larger supercell of 96 atoms", "program": "Our DFT code, after the semilocal runs in VASP 6.6.1, with our own scripts for the search, the relaxations and the size correction", "known_error": "As it's run here, against 16 measured levels of s and p elements on a site (13 in Si or Ge), this method was 0.10 eV off on average, or 10% of the gap (42% at worst), and mostly too high, where guessing mid-gap is 31% off. That passed our mark. It gave no value for 2 more. The tests of the method as it's run here weren't blind: the calculation, and our rules for which values count, were refined after results on those cases had been seen, though nothing was fitted to them."}, "values": {"host_band_gap_eV": 2.46, "stable_charges": [0], "transition_levels": []}}}, "agreement": "The functionals r²SCAN, HSE06 and DD-RSH-CAM agree that this defect stays neutral, with no donor or acceptor level. These results aren't independent: the hybrids start from r²SCAN's structures and spins, or from each other's, and try no other charge, and r²SCAN takes HSE06's band edges.", "formation_energy_from_the_elements_in_mid_gap": {"about": "The guest comes from its element at 0 K, and any atom that it replaces returns to its own, so no compound limits their chemical potentials. The Fermi level is in the middle of HSE06's gap, and each method has its own lowest charge there. The elements have r²SCAN's structures and magnetic orders in each method, but for weak moments and moves worth under 0.05 eV, and any change that r²SCAN found in a larger supercell is added in each. Unless it's noted otherwise, the r²SCAN and rev-vdW-DF2 values are VASP's, shifted by our DFT code's difference from it on single points in r²SCAN. The HSE06 value comes from the same code and supercells as its levels, with no dispersion forces. The rev-vdW-DF2 value comes from single points in VASP on r²SCAN's structures and spins, at each charge within 0.5 eV of the lowest in r²SCAN. HSE06's and rev-vdW-DF2's formation energies haven't been checked against measurements. HSE06's value rests on elemental Sc, and a hybrid is poorly suited to a metal with partly filled d bands.", "r²SCAN": {"program": "VASP, shifted towards our DFT code", "charge": 0, "energy_eV": -0.21}, "HSE06": {"program": "our DFT code", "charge": 0, "energy_eV": -0.23, "by_charge_with_fermi_level_at_valence_band_top_eV": {"0": -0.23}}, "rev-vdW-DF2": {"program": "VASP, shifted towards our DFT code", "charge": 0, "energy_eV": 0.01}, "agreement": {"on_the_sign": "too near zero to tell", "spread_eV": 0.24, "spread_as_percent_of_the_mean_size": 160}}, "explaining_quantities": {"about": "These are for the first supercell, and the charges that came out stable, except those whose energy is only an estimate. Each functional relaxes from the last one's structure, and stops once it's predicted to gain under 8 meV more (16 in r²SCAN, after its first step), so distances may be a few hundredths of an Å off its own minimum, or still the last one's. One k-point can split bonds that should be equal, by as much as 6% for a soft centre in a narrow gap, and so a splitting of that size doesn't show a real distortion. A guest's move off its site may be false too. Orbitals are Kohn–Sham ones at the supercell's one k-point, which misses the band edges, and count from that functional's own valence-band top with no correction for the cell's charge, so they aren't transition levels. The nearest atoms needn't all be bonded.", "host_band_edges_on_r²SCAN's_structure_with_the_mean_potentials_aligned": {"r²SCAN": {"valence_band_top_eV": 0.0, "conduction_band_bottom_eV": 1.94}, "HSE06": {"valence_band_top_eV": -0.29, "conduction_band_bottom_eV": 2.02}}, "host_static_permittivity_in_r²SCAN_principal_values": [10.0, 10.0, 10.0], "r²SCAN": {"moments_and_shares": "within VASP's atomic spheres", "nearest_atoms_of_the_replaced_atom_Å": {"P": [2.37, 2.37, 2.37, 2.37]}, "by_charge": {"0": {"no_atom_moved_in_this_functional": true, "nearest_atoms_Å": {"P": [2.51, 2.51, 2.51, 2.51]}, "guest_off_its_site_Å": 0.02, "largest_move_of_a_host_atom_Å": 0.16, "the_cell's_moment_μB": 0, "highest_filled_orbital": {"eV": -0.48, "percent_on_the_guest": 10}, "lowest_empty_orbital": {"eV": 2.2, "percent_on_the_guest": 45}}}}, "HSE06": {"moments_and_shares": "Hirshfeld's and Voronoi's, in our DFT code", "nearest_atoms_of_the_replaced_atom_Å": {"P": [2.37, 2.37, 2.37, 2.37]}, "by_charge": {"0": {"no_atom_moved_in_this_functional": true, "nearest_atoms_Å": {"P": [2.51, 2.51, 2.51, 2.51]}, "guest_off_its_site_Å": 0.02, "largest_move_of_a_host_atom_Å": 0.16, "the_cell's_moment_μB": 0, "highest_filled_orbital": {"eV": -0.53, "percent_on_the_guest": 4}, "lowest_empty_orbital": {"eV": 2.65, "percent_on_the_guest": 13}}}}, "DD-RSH-CAM": {"moments_and_shares": "Hirshfeld's and Voronoi's, in our DFT code", "nearest_atoms_of_the_replaced_atom_Å": {"P": [2.37, 2.37, 2.37, 2.37]}, "by_charge": {"0": {"nearest_atoms_Å": {"P": [2.52, 2.52, 2.53, 2.53]}, "guest_off_its_site_Å": 0.01, "largest_move_of_a_host_atom_Å": 0.16, "the_cell's_moment_μB": 0, "highest_filled_orbital": {"eV": -0.52, "percent_on_the_guest": 4}, "lowest_empty_orbital": {"eV": 2.84, "percent_on_the_guest": 10}}}}}, "structure": {"host": {"relaxed_in": "r²SCAN", "relaxed_by": "our DFT code", "cell": {"a": 5.473}, "sites": [["Ga", "1a", 0, 0, 0], ["Al", "3c", 0, 0.5, 0.5], ["P", "4e", 0.2502, 0.2502, 0.2502]], "starting_structure": "an ordered model of a disordered alloy, made by putting other elements into a structure from the Materials Project or the Crystallography Open Database and relaxing it with the learned potential PET-OMat"}, "defect_in_r²SCAN": {"supercell_vectors_Å": [[-5.473, -5.473, 5.473], [-5.473, 5.473, 5.473], [-5.473, 0.0, -10.945]], "the_16_nearest_atoms_from_the_guest_by_charge_Å": {"0": [["P", 1.45, 1.44, 1.45], ["P", -1.45, 1.44, -1.46], ["P", -1.44, -1.48, 1.43], ["P", 1.43, -1.47, -1.45], ["Al", -2.76, -0.03, 2.74], ["Al", 2.75, -0.03, -2.76], ["Al", -2.77, 2.75, -0.01], ["Ga", 0.0, 2.76, 2.76], ["Al", 2.77, 2.75, 0.0], ["Al", 2.76, -0.01, 2.75], ["Ga", 0.0, 2.75, -2.78], ["Al", -2.76, -0.02, -2.77], ["Al", 2.76, -2.78, -0.01], ["Al", -2.76, -2.78, -0.01], ["Ga", 0.0, -2.79, 2.76], ["Ga", -0.01, -2.79, -2.78]]}}}, "notes": {"on all the methods": ["Charges from +4 to −2 were calculated, in a supercell of 48 atoms whose images lie 9.5 Å apart. There, at one mean-value k-point, away from Γ, VASP relaxed 39 defect structures with PBEsol, and then, with r²SCAN, the best at each charge that the defect held. A relaxation stops, often at its first step in the second functional, once it is predicted to gain under 4 meV more in the first or 8 meV in the second (16 after its first step), and that gain is counted. One that runs out of steps may have up to 50 meV left. The size correction (after Kumagai and Oba) uses a static permittivity of 10.0. Of the structures in PBEsol, 8 began from random distortions, at charges of 0 and −1. Where PBEsol left other forms near the best there, the lowest few were relaxed in r²SCAN too. Last, one in PBEsol began from the best structure of a nearby charge. That stage found no clearly lower state that is counted.", "An electron that might trap itself beside it wasn't sought.", "Only the nearest neighbours are listed, so longer bonds may be left out.", "Every value leaves out spin–orbit coupling, which in r²SCAN narrows the host's gap by 0.02 eV (1%).", "The host was relaxed with its symmetry kept. On a coarser k-mesh that both codes took, VASP's gap with the supercell's PAW files differs from our DFT code's in HSE06 by +0.003 eV (+0.1%), and in DD-RSH-CAM by +0.009 eV (+0.4%).", "DD-RSH-CAM's share of exact exchange comes from the electronic permittivity in r²SCAN, and wasn't made self-consistent. Fitted to the screening in the random-phase approximation on r²SCAN's bands, its inverse range is 1.24 Å⁻¹.", "The search can still miss a lower structure. In 91 settled defects of a random sample, twelve further random starting structures at each charge that they held lowered the least energy at some Fermi level by over 0.1 eV in 11, in r²SCAN's first supercell. The median of those falls was 0.4 eV (17% of the gap), and the largest 1.9 eV. Counting unstable charges too, 27 of 424 states fell by over 0.1 eV. This record's values include no such further random structures.", "To scale any error here, 0.1 eV is 4.3% of this crystal's gap in HSE06. The tests and other runs of ours that the methods' notes cite mostly used earlier builds of the programs."], "on r²SCAN": ["Aligned by the mean electrostatic potential, HSE06's valence-band top lies 0.29 eV below r²SCAN's, and its conduction-band bottom 0.08 eV above r²SCAN's, whose gap is 1.94 eV with the supercell's settings. Unless it is said below, a deep level stays put while those edges move, so its depth changes by that edge's shift.", "With r²SCAN, VASP also relaxed the states that are stable or nearly so in a larger supercell, of 96 atoms whose images lie 13.4 Å apart, and corrected them likewise. That changed their energies by +0.02 eV at 0. The results include those changes, while the structures are the first cell's. Any other charge takes the change of the nearest one that was repeated. Counting from the valence-band top, the first cell alone gave no level in the gap.", "The defect is neutral at every Fermi level, with no level in the gap. No negative state was found to be stable in the gap (though the crossing (0/−1) lies only 0.31 eV inside the conduction band).", "At a charge of 0, it has 4 P at 2.51 Å, where Al had 4 P at 2.37 Å.", "These energies put the crystal 3 meV per atom above its competing phases of other formulas, which is within the functional's error, so it is taken as level with them, which narrows the chemical potentials' range or fixes them.", "Where Sc has a partly filled d or f shell, its levels are less sure, since r²SCAN misplaces such a shell.", "With the Fermi level at the valence-band top, the formation energy is 5.45 eV at a charge of +4, 3.80 eV at +3, 3.23 eV at +2 and 7.39 eV at −2. By these runs those charges are never stable, and in a larger cell the defect may not keep them.", "The chemical potentials rest on energies at 0 K in r²SCAN, by our DFT code, of the elements, the host and any competing phases, each relaxed within its symmetry and searched for lower magnetic states in small cells. Those phases were picked from lists of known and predicted crystals by earlier calculations and learned potentials' estimates, so one may have been missed. Unmeasured cells that seem to be only the host with a little of the guest weren't counted.", "The formation energy depends only on the difference between the two chemical potentials, and other pairs may give the same."], "on HSE06": ["Our DFT code then relaxed the perfect cell and six of the defect's structures in HSE06, on the same lattice. The perfect cell's atoms hardly moved. The valence-band top and the gap of 2.31 eV are HSE06's by our DFT code for the crystal's own cell, whose atoms were relaxed likewise, but on a k-mesh and with its symmetry kept. That hardly changed the gap.", "At each structure's end our DFT code searched for a lower electronic state, with the net spin free. The atoms were held in that search, so it can miss a state that is lower only once they have moved. For the states that count it found none more than 0.03 eV lower.", "With r²SCAN, VASP also relaxed the states that are stable or nearly so in a larger supercell, of 96 atoms whose images lie 13.4 Å apart, and corrected them likewise. That changed their energies by +0.02 eV at 0. HSE06 wasn't run in that cell, and its energies at those charges are given the same changes. Any other charge takes the change of the nearest one that was repeated.", "The defect is neutral at every Fermi level, with no level found in the gap. No positive state was found to be stable in the gap. No negative state was found to be stable in the gap (though the crossing (0/−1) lies only 0.33 eV inside the conduction band).", "Counting from the valence-band top, the study from r²SCAN's energies, in the same gap, has no level in the gap.", "At a charge of 0, it has 4 P at 2.51 Å, where Al had 4 P at 2.37 Å.", "The defect's own relaxation in HSE06 gained 0.04 eV at +4, 0.03 eV at +3, 0.02 eV at +2, 0.00 eV at 0, 0.00 eV at −1 and 0.00 eV at −2.", "Where Sc has a partly filled d or f shell, its levels are less sure, since its starting structures and spins come from semilocal functionals, and a hybrid too can misplace such a shell."], "on DD-RSH-CAM": ["Our DFT code then relaxed the perfect cell and six of the defect's structures in DD-RSH-CAM, on the same lattice. The perfect cell's atoms moved by up to 0.01 Å, which gained 0.01 eV, and the defect's structures were given the same moves beforehand. The valence-band top and the gap of 2.46 eV are DD-RSH-CAM's by our DFT code for the crystal's own cell, whose atoms were relaxed likewise, but on a k-mesh and with its symmetry kept. That widened the gap by 0.01 eV. DD-RSH-CAM's share of exact exchange falls from 100% at short range to 13% at long range, which is the inverse of the crystal's electronic permittivity, and is half way between at 0.4 Å.", "At each structure's end our DFT code searched for a lower electronic state, with the net spin free. The atoms were held in that search, so it can miss a state that is lower only once they have moved. For the states that count it found none more than 0.03 eV lower.", "With r²SCAN, VASP also relaxed the states that are stable or nearly so in a larger supercell, of 96 atoms whose images lie 13.4 Å apart, and corrected them likewise. That changed their energies by +0.02 eV at 0. DD-RSH-CAM wasn't run in that cell, and its energies at those charges are given the same changes. Any other charge takes the change of the nearest one that was repeated.", "The defect is neutral at every Fermi level, with no level found in the gap. No positive state was found to be stable in the gap. No negative state was found to be stable in the gap (though the crossing (0/−1) lies only 0.26 eV inside the conduction band).", "Counting from the valence-band top, the study from r²SCAN's energies, in HSE06's gap of 2.3 eV, has no level in the gap.", "At a charge of 0, it has 4 P at 2.52 Å, where Al had 4 P at 2.37 Å.", "The defect's own relaxation in DD-RSH-CAM gained 0.04 eV at +4, 0.03 eV at +3, 0.02 eV at +2, 0.00 eV at 0, 0.01 eV at −1 and 0.01 eV at −2.", "Where Sc has a partly filled d or f shell, its levels are less sure, since its starting structures and spins come from semilocal functionals, and a hybrid too can misplace such a shell."]}, "run_times": ["HSE06 single point, with a search for lower states, in our DFT code (48 atoms): 61 s on 8 vCPUs (AMD EPYC).", "HSE06 relaxation, with a search for lower states, in our DFT code, 7 runs (48 atoms): 26 to 210 s each on 8 vCPUs (AMD EPYC, Intel Xeon).", "HSE06 band edges of the host in our DFT code (8 atoms): 6 s on 16 vCPUs (AMD EPYC).", "HSE06 relaxation of the host's own cell in our DFT code (8 atoms): 13 s on 8 vCPUs (AMD EPYC).", "HSE06 band edges of the host in our DFT code (8 atoms): 11 s on 8 vCPUs (AMD EPYC).", "DD-RSH-CAM single point, with a search for lower states, in our DFT code (48 atoms): 70 s on 8 vCPUs (AMD EPYC).", "DD-RSH-CAM relaxation, with a search for lower states, in our DFT code, 7 runs (48 atoms): 40 to 422 s each on 8 vCPUs (AMD EPYC, Intel Xeon).", "DD-RSH-CAM band edges of the host in our DFT code (8 atoms): 5 s on 16 vCPUs (AMD EPYC).", "DD-RSH-CAM relaxation of the host's own cell in our DFT code (8 atoms): 17 s on 8 vCPUs (AMD EPYC).", "DD-RSH-CAM band edges of the host in our DFT code (8 atoms): 25 s on 8 vCPUs (Intel Xeon).", "HSE06 single point of a reference in our DFT code, 2 runs (1 to 2 atoms): 11 to 18 s each on 8 vCPUs (AMD EPYC).", "r²SCAN single point, with a search for lower states, in our DFT code, 2 runs (48 atoms): 26 to 74 s each on 8 vCPUs (AMD EPYC, Intel Xeon).", "r²SCAN single point of a reference in our DFT code, 2 runs (1 to 2 atoms): 7 s each on 8 vCPUs (AMD EPYC, Intel Xeon)."]}